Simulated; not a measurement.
{"formula": "Ti2IrS6", "space_group": "C2/m", "property": "Bader charges", "method": {"name": "r²SCAN+rVV10, with Bader's analysis of the density", "program": "our DFT code", "known_error": "In our tests on over 100 crystals, our DFT code's and VASP's mean charges of an element differed by 0.01 e in the median, and by about 0.3 e at most, in perchlorates, where our DFT code's match a calculation with all the electrons."}, "notes": ["Sites are numbered by element in the order of the structure's list, and are given only where an element's atoms differ by 0.05 e or more.", "A Bader charge is not an oxidation state: in a salt it's usually smaller, and in an alloy it also counts how the atoms share the space.", "Our own script averages the atoms' charges, and gives any maximum of the density on a bond between two like atoms of a non-metal or metalloid to those atoms.", "Electrons between the atoms, as in an electride, count as an atom's unless the density has a maximum there.", "The values leave out spin–orbit coupling."], "structure": {"cell": {"a": 15.23, "b": 3.422, "c": 6.989, "beta": 110.09}, "sites": [["Ti", "4i", 0.3415, 0, 0.685], ["Ir", "2a", 0, 0, 0], ["S", "4i", 0.1663, 0, 0.0807], ["S", "4i", 0.1679, 0, 0.568], ["S", "4i", 0.5038, 0, 0.7647]], "relaxed_in": "r²SCAN+rVV10", "starting_structure": "a calculated one from the Alexandria database"}, "values": {"mean_charges_e": {"Ti": 1.82, "Ir": 0.52, "S": -0.69}, "charges_of_unlike_sites_e": {"S1": -0.69, "S2": -0.89, "S3": -0.5}, "mean_basin_volumes_Å3": {"Ti": 8.6, "Ir": 15.1, "S": 23.1}}, "ground_state": {"method": "r²SCAN+rVV10", "program": "our DFT code", "energy_above_hull_meV_per_atom": 71, "magnetic_order": "none"}, "run_times": {"this_property": ["Our DFT code, r²SCAN+rVV10 single point with Bader charges (9 atoms, 525 k-points): 11 s on 16 vCPUs (AMD EPYC)."]}}